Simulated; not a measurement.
{"material": "amorphous SiO₂/largely crystalline HfO₂ with an oxide layer of 75% Ti and 25% Yb", "family": "dipole layers between amorphous silica and largely crystalline hafnia", "design": {"dopant": "Ti", "codopant": "Yb", "share": 25}, "added_cations_1e14_per_cm2": {"Ti": 5.44, "Yb": 1.81}, "method": "Learned potentials made this structure. NEP89 quenched the two films, and PET-MAD relaxed them, and then, with every mass set to 25 u, melted the middle of the stack at 5000 K, held it at 3200 K for 4.5 ps, cooled it to 1400 K in 9 ps and then to 100 K, and relaxed it. r²SCAN in VASP at 420 eV (PAW, Γ point, dipole correction) then relaxed it for up to 12 steps, towards 0.12 eV/Å. Atoms tagged 0 stayed where the potentials put them, and those tagged 2 moved as one body. A threshold shift is the vacuum step of a blank, which is the same stack with a layer of HfO₂, less this stack's. The learned potential is poor for open 4f shells, so it melted Lu in place of Yb, and only the DFT relaxation tells the two apart. There Yb is trivalent, with its 4f electrons held in the core, so their levels are left out of the gap. Our DFT code has no PAW file of Eu, Gd or Yb with 4f in the core, so VASP calculated these cells. The undoped ones are our DFT code's.", "check_against_measurements": "This method missed its check: for six elements, differences between mean shifts were 0.32 V off, where 0.25 was allowed and predicting no change gives 0.44. That supports a large change's direction, and not its size. The other quantities are unchecked. Measured with Ti alone, in other stacks: about +0.25 V for 1 nm of its oxide (Maeng et al., Applied Physics Letters 96, 082905, 2010). No measured shift was compared for Yb.", "limits": "There is no silicon channel, gate metal or fixed charge, and the layer was put at the interface by hand. The potentials have no explicit long-range electrostatics. PET-MAD's energies favour large dipoles more than r²SCAN's do, so it probably exaggerates differences between layers. The slab's free faces can set its gap. The melt's height is fixed by an assumed volume for each oxide, which the added thickness mostly repeats.", "note": "This is one small glass. Its step scatters from glass to glass by 0.6 to 1.2 V, depending on the layer, so only the mean of many is a prediction. A state's shares are of its weight inside VASP's PAW spheres, and another division would give other shares.", "zero_of_the_shifts": "The blank only adds HfO₂ to HfO₂, which should shift nothing, yet its vacuum step lies 0.26 ± 0.05 V from that of the stack with no layer, for an unknown cause. So the zero of these shifts is unsure by about that much, and those from the blank were mostly more negative than the measured ones. This layer's mean shift is negative from the blank and positive from the stack with no layer, so the calculation doesn't show which way it moves a threshold.", "threshold_shift_of_all_cells_V": {"mean": -0.087, "standard_error": 0.07, "cells": 126, "mean_from_the_stack_with_no_layer": 0.182}, "r2SCAN": {"vacuum_step_hafnia_less_silica_eV": -1.399, "slab_gap_eV": 3.563, "highest_filled_state_shares": {"O": 0.93, "Si": 0.0, "Hf": 0.04, "Ti": 0.01, "Yb": 0.02}, "lowest_empty_state_shares": {"O": 0.08, "Si": 0.0, "Hf": 0.0, "Ti": 0.91, "Yb": 0.0}, "threshold_shift_V": -0.16, "largest_force_left_eV_per_angstrom": 0.08, "dopants": {"Ti": {"effective_coordination_number": 4.41, "oxygen_bond_angstrom": 1.88, "share_of_its_oxygens_on_Si": 0.36, "share_of_its_oxygens_on_Hf": 0.5}, "Yb": {"effective_coordination_number": 5.93, "oxygen_bond_angstrom": 2.249, "share_of_its_oxygens_on_Si": 0.27, "share_of_its_oxygens_on_Hf": 0.73}}, "Si_O_Si_bridges": 43, "oxygens_on_one_Si": 10, "O_O_bonds": 0}, "structure_from_the_learned_potentials": {"cell_angstrom": [10.5, 10.5, 29.0], "elements": "O O Si O O O O Si Si O O Si O O O Si O O Si Si Si O O Si O O O Si O O Si Si O O O O O Si Si O O O Si Si O O Si O O Si O O O O O O O O O Si O Si Si O O O O Si Si O O Si O Hf O Hf O Hf Hf O O Hf Hf O O O O Hf O O O O O O O Hf O Hf O Hf O Hf O O Hf O O Hf O O O Hf O Hf O O O O O Hf O O O Hf O O O O Hf Hf O Hf Hf Hf O O O Hf O O O O O Hf O O Ti O O Ti Yb O O O Ti Ti Ti O O O O O O Ti O Yb O", "tags": "01110100010100111001001000001100110001001010111011101010000110101111011111221112112122221122211211111212211122222222111112111212122112122221122211111111111111111111111", "positions_angstrom": [[2.293, 9.936, 7.348], [7.849, 0.523, 10.03], [8.271, 7.992, 11.832], [5.176, 6.626, 10.632], [10.026, 10.475, 7.553], [7.379, 6.095, 15.233], [7.614, 9.796, 6.244], [3.198, 8.731, 6.754], [0.568, 2.601, 8.821], [3.83, 1.419, 12.742], [9.346, 1.275, 5.456], [5.002, 0.338, 12.389], [1.461, 1.271, 8.829], [9.196, 4.045, 5.588], [0.034, 3.081, 13.865], [6.594, 6.417, 9.904], [7.491, 9.088, 12.748], [6.15, 9.936, 8.4], [1.002, 10.329, 8.247], [7.01, 4.183, 11.812], [3.392, 6.002, 7.63], [3.493, 7.612, 7.906], [5.395, 4.458, 12.168], [0.441, 7.893, 5.953], [5.853, 1.203, 6.438], [0.282, 7.858, 7.595], [1.754, 5.787, 7.696], [6.083, 5.442, 6.895], [8.58, 6.77, 12.862], [5.293, 0.262, 10.801], [0.398, 6.431, 8.405], [9.341, 2.633, 6.377], [7.354, 5.148, 10.563], [3.352, 2.823, 10.613], [2.081, 8.043, 5.681], [0.166, 2.857, 7.279], [4.703, 9.292, 6.272], [2.92, 4.197, 9.855], [6.062, 10.117, 6.783], [10.09, 9.16, 5.372], [1.307, 1.599, 11.956], [6.029, 2.026, 8.899], [4.275, 8.108, 13.914], [9.2, 10.286, 6.148], [0.966, 9.423, 9.606], [1.386, 3.884, 9.399], [0.564, 8.325, 10.708], [9.614, 5.577, 7.81], [2.783, 8.287, 14.513], [2.697, 2.378, 12.046], [9.774, 2.371, 9.846], [6.267, 6.156, 8.338], [6.968, 10.424, 15.501], [4.55, 5.86, 6.428], [4.658, 9.385, 12.982], [10.116, 6.56, 5.441], [7.469, 5.895, 6.122], [5.995, 3.833, 6.899], [8.076, 2.392, 7.356], [6.302, 0.553, 9.57], [6.207, 1.093, 13.197], [9.087, 5.544, 6.233], [8.629, 1.717, 10.809], [3.85, 4.76, 8.599], [9.607, 8.682, 11.297], [1.473, 8.341, 12.043], [7.488, 7.663, 10.43], [4.42, 5.77, 11.761], [6.465, 2.39, 7.381], [7.44, 2.751, 11.238], [7.794, 4.396, 13.213], [8.398, 5.658, 14.072], [6.422, 4.509, 19.988], [10.243, 3.148, 18.253], [4.766, 0.459, 21.618], [8.258, 1.721, 23.197], [9.058, 9.854, 17.667], [1.386, 5.917, 19.513], [1.885, 1.212, 16.361], [6.504, 2.872, 23.626], [0.077, 7.926, 14.988], [5.729, 6.361, 16.286], [10.004, 4.306, 22.095], [10.043, 9.715, 20.017], [4.765, 5.709, 21.613], [10.011, 0.43, 23.572], [1.255, 0.464, 21.614], [4.76, 6.968, 23.195], [9.218, 6.559, 17.939], [1.755, 10.075, 17.674], [10.014, 8.122, 23.624], [8.261, 8.437, 21.811], [4.763, 8.436, 21.806], [6.622, 9.604, 19.964], [1.258, 0.646, 14.623], [4.759, 1.721, 23.198], [4.649, 4.931, 15.415], [4.752, 5.819, 19.405], [0.483, 6.834, 9.956], [6.322, 2.951, 18.341], [9.82, 1.713, 19.583], [1.256, 1.722, 23.196], [0.934, 4.794, 17.761], [1.255, 3.188, 21.805], [1.257, 6.972, 23.191], [3.008, 9.972, 19.919], [10.083, 4.722, 19.934], [8.152, 5.587, 19.258], [6.515, 0.431, 23.569], [4.758, 3.183, 21.803], [3.007, 5.679, 23.557], [10.011, 9.558, 22.098], [8.254, 5.714, 21.614], [3.006, 4.302, 22.092], [8.255, 3.187, 21.807], [1.25, 5.712, 21.611], [4.707, 1.604, 18.134], [6.538, 1.687, 19.904], [3.123, 7.244, 19.819], [0.058, 6.571, 16.473], [1.338, 7.327, 17.949], [3.008, 8.119, 23.623], [4.765, 9.597, 17.828], [5.002, 0.26, 19.548], [9.76, 5.3, 14.918], [6.509, 5.679, 23.57], [6.473, 6.504, 18.376], [6.508, 8.121, 23.628], [3.05, 8.486, 18.216], [6.514, 9.554, 22.1], [8.266, 0.464, 21.616], [1.086, 0.433, 19.466], [8.265, 0.296, 19.459], [6.507, 4.306, 22.097], [5.875, 2.42, 16.125], [10.006, 2.873, 23.624], [3.008, 0.43, 23.565], [8.26, 6.969, 23.199], [3.007, 2.87, 23.622], [4.861, 4.355, 18.008], [1.737, 5.766, 15.409], [1.26, 8.438, 21.801], [10.005, 5.68, 23.567], [3.011, 9.554, 22.098], [2.662, 3.598, 13.155], [9.235, 0.43, 14.593], [0.122, 1.388, 13.412], [3.045, 5.318, 11.028], [3.996, 6.741, 17.513], [8.697, 0.532, 16.461], [3.016, 4.738, 16.898], [5.261, 7.91, 15.162], [4.18, 6.73, 13.019], [7.511, 1.277, 17.714], [1.32, 7.553, 13.733], [5.396, 0.663, 16.498], [1.153, 4.552, 14.074], [8.232, 3.894, 18.145], [9.065, 1.056, 12.236], [10.143, 1.84, 16.694], [0.991, 5.864, 12.933], [2.567, 3.04, 15.777], [1.575, 2.1, 18.395], [7.67, 0.084, 13.716], [3.873, 0.77, 15.605], [4.408, 2.92, 14.598], [2.925, 4.692, 19.813]]}, "structure_after_r2SCAN": {"cell_angstrom": [10.5, 10.5, 29.0], "elements": "O O Si O O O O Si Si O O Si O O O Si O O Si Si Si O O Si O O O Si O O Si Si O O O O O Si Si O O O Si Si O O Si O O Si O O O O O O O O O Si O Si Si O O O O Si Si O O Si O Hf O Hf O Hf Hf O O Hf Hf O O O O Hf O O O O O O O Hf O Hf O Hf O Hf O O Hf O O Hf O O O Hf O Hf O O O O O Hf O O O Hf O O O O Hf Hf O Hf Hf Hf O O O Hf O O O O O Hf O O Ti O O Ti Yb O O O Ti Ti Ti O O O O O O Ti O Yb O", "tags": "01110100010100111001001000001100110001001010111011101010000110101111011111221112112122221122211211111212211122222222111112111212122112122221122211111111111111111111111", "positions_angstrom": [[2.293, 9.936, 7.348], [7.904, 0.516, 9.938], [8.422, 7.928, 11.754], [5.331, 6.652, 10.711], [10.026, 10.475, 7.553], [7.742, 6.019, 15.22], [7.614, 9.796, 6.244], [3.198, 8.731, 6.754], [0.568, 2.601, 8.821], [3.94, 1.346, 12.612], [9.346, 1.275, 5.456], [5.109, 0.256, 12.334], [1.461, 1.271, 8.829], [9.196, 4.045, 5.588], [0.17, 2.953, 13.639], [6.69, 6.401, 9.878], [7.547, 9.016, 12.59], [6.15, 9.936, 8.4], [1.002, 10.329, 8.247], [7.072, 4.147, 11.763], [3.392, 6.002, 7.63], [3.493, 7.612, 7.906], [5.468, 4.441, 12.174], [0.441, 7.893, 5.953], [5.853, 1.203, 6.438], [0.282, 7.858, 7.595], [1.754, 5.787, 7.696], [6.083, 5.442, 6.895], [8.68, 6.685, 12.763], [5.366, 0.183, 10.754], [0.398, 6.431, 8.405], [9.341, 2.633, 6.377], [7.399, 5.084, 10.498], [3.468, 2.767, 10.473], [2.081, 8.043, 5.681], [0.166, 2.857, 7.279], [4.703, 9.292, 6.272], [2.954, 4.16, 9.827], [6.062, 10.117, 6.783], [10.09, 9.16, 5.372], [1.433, 1.466, 11.716], [6.029, 2.026, 8.899], [4.434, 8.062, 13.878], [9.2, 10.286, 6.148], [1.022, 9.405, 9.592], [1.408, 3.863, 9.416], [0.712, 8.292, 10.71], [9.614, 5.577, 7.81], [3.013, 8.289, 14.607], [2.808, 2.258, 11.88], [9.769, 2.426, 9.823], [6.267, 6.156, 8.338], [7.262, 10.4, 15.299], [4.55, 5.86, 6.428], [4.77, 9.307, 12.904], [10.116, 6.56, 5.441], [7.469, 5.895, 6.122], [5.995, 3.833, 6.899], [8.076, 2.392, 7.356], [6.339, 0.552, 9.539], [6.313, 1.033, 13.122], [9.087, 5.544, 6.233], [8.641, 1.715, 10.735], [3.85, 4.76, 8.599], [9.785, 8.661, 11.372], [1.722, 8.247, 11.966], [7.702, 7.588, 10.317], [4.483, 5.753, 11.741], [6.465, 2.39, 7.381], [7.428, 2.697, 11.198], [7.906, 4.325, 13.141], [8.613, 5.562, 13.956], [6.722, 4.428, 19.65], [10.52, 3.074, 17.932], [5.095, 0.383, 21.254], [8.587, 1.645, 22.833], [9.331, 9.756, 17.396], [1.67, 5.864, 19.164], [2.194, 1.165, 16.084], [6.833, 2.796, 23.262], [0.327, 7.791, 14.755], [5.999, 6.208, 16.089], [10.333, 4.23, 21.731], [10.368, 9.658, 19.68], [5.095, 5.633, 21.249], [10.34, 0.354, 23.207], [1.584, 0.388, 21.25], [5.089, 6.892, 22.83], [9.611, 6.579, 17.825], [2.05, 10.027, 17.372], [10.343, 8.046, 23.26], [8.591, 8.361, 21.447], [5.092, 8.36, 21.442], [6.933, 9.564, 19.62], [1.549, 0.597, 14.364], [5.088, 1.645, 22.833], [4.888, 4.9, 15.095], [5.068, 5.808, 19.09], [0.526, 6.817, 9.951], [6.65, 2.914, 17.987], [10.128, 1.643, 19.258], [1.585, 1.646, 22.832], [1.17, 4.74, 17.4], [1.584, 3.112, 21.441], [1.586, 6.896, 22.827], [3.33, 9.908, 19.58], [10.418, 4.601, 19.614], [8.458, 5.534, 18.985], [6.844, 0.355, 23.205], [5.087, 3.107, 21.438], [3.337, 5.603, 23.192], [10.34, 9.482, 21.734], [8.583, 5.638, 21.25], [3.336, 4.226, 21.728], [8.585, 3.111, 21.443], [1.579, 5.636, 21.247], [5.006, 1.597, 17.832], [6.849, 1.634, 19.551], [3.416, 7.201, 19.506], [0.302, 6.467, 16.25], [1.679, 7.238, 17.601], [3.337, 8.043, 23.258], [5.052, 9.579, 17.5], [5.318, 0.217, 19.21], [10.003, 5.163, 14.739], [6.838, 5.603, 23.206], [6.8, 6.507, 18.174], [6.837, 8.045, 23.264], [3.339, 8.441, 17.89], [6.843, 9.478, 21.736], [8.595, 0.388, 21.252], [1.39, 0.383, 19.14], [8.574, 0.247, 19.124], [6.836, 4.23, 21.733], [6.164, 2.399, 15.836], [10.335, 2.797, 23.26], [3.337, 0.354, 23.201], [8.589, 6.893, 22.834], [3.336, 2.794, 23.258], [5.292, 4.432, 17.581], [1.998, 5.729, 15.092], [1.59, 8.362, 21.436], [10.334, 5.604, 23.202], [3.34, 9.478, 21.733], [2.771, 3.497, 12.954], [9.523, 0.16, 14.336], [0.315, 1.252, 13.217], [3.145, 5.285, 10.978], [4.31, 6.721, 17.233], [9.022, 0.446, 16.174], [3.292, 4.702, 16.622], [5.599, 7.753, 14.92], [4.074, 6.714, 12.966], [7.911, 1.309, 17.416], [1.672, 7.373, 13.642], [5.657, 0.623, 16.202], [1.287, 4.456, 13.826], [8.552, 3.894, 17.807], [9.121, 1.033, 12.132], [10.48, 1.759, 16.378], [1.084, 5.762, 12.696], [2.9, 2.977, 15.551], [1.866, 2.057, 18.094], [7.878, 0.036, 13.482], [4.141, 0.705, 15.305], [4.699, 2.909, 14.306], [3.24, 4.657, 19.327]]}, "run_times": ["melt and quench of 2 cells with the learned potential PET-MAD, 64 runs (167 atoms): 2,597 to 5,814 s each on 4 vCPUs (AMD EPYC, Intel Xeon).", "r²SCAN relaxation in VASP, 128 runs (167 atoms): 1,083 to 16,173 s each on 16 vCPUs (AMD EPYC, Intel Xeon).", "HSE06 single point in VASP, 4 runs (167 atoms): 1,856 to 2,210 s each on 16 vCPUs (AMD EPYC, Intel Xeon)."]}